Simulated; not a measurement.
{"material": "amorphous SiO₂/largely crystalline HfO₂ with an oxide layer of 50% Gd and 50% Ti", "family": "dipole layers between amorphous silica and largely crystalline hafnia", "design": {"dopant": "Gd", "codopant": "Ti", "share": 50}, "added_cations_1e14_per_cm2": {"Gd": 3.63, "Ti": 3.63}, "method": "Learned potentials made this structure. NEP89 quenched the two films, and PET-MAD relaxed them, and then, with every mass set to 25 u, melted the middle of the stack at 5000 K, held it at 3200 K for 4.5 ps, cooled it to 1400 K in 9 ps and then to 100 K, and relaxed it. r²SCAN in VASP at 420 eV (PAW, Γ point, dipole correction) then relaxed it for up to 12 steps, towards 0.12 eV/Å. Atoms tagged 0 stayed where the potentials put them, and those tagged 2 moved as one body. A threshold shift is the vacuum step of a blank, which is the same stack with a layer of HfO₂, less this stack's. The learned potential is poor for open 4f shells, so it melted Y in place of Gd, and only the DFT relaxation tells the two apart. There Gd is trivalent, with its 4f electrons held in the core, so their levels are left out of the gap. Our DFT code has no PAW file of Eu, Gd or Yb with 4f in the core, so VASP calculated these cells. The undoped ones are our DFT code's.", "check_against_measurements": "This method missed its check: for six elements, differences between mean shifts were 0.32 V off, where 0.25 was allowed and predicting no change gives 0.44. That supports a large change's direction, and not its size. The other quantities are unchecked. Measured with Gd alone, in other stacks: about −0.35 V from a cap of unknown dose, though +0.11 V without the gate's silicon overlayer (Caraveo-Frescas et al., Applied Physics Letters, 2012). Measured with Ti alone, in other stacks: about +0.25 V for 1 nm of its oxide (Maeng et al., Applied Physics Letters 96, 082905, 2010).", "limits": "There is no silicon channel, gate metal or fixed charge, and the layer was put at the interface by hand. The potentials have no explicit long-range electrostatics. PET-MAD's energies favour large dipoles more than r²SCAN's do, so it probably exaggerates differences between layers. The slab's free faces can set its gap. The melt's height is fixed by an assumed volume for each oxide, which the added thickness mostly repeats.", "note": "This is one small glass. Its step scatters from glass to glass by 0.6 to 1.2 V, depending on the layer, so only the mean of many is a prediction. A state's shares are of its weight inside VASP's PAW spheres, and another division would give other shares.", "zero_of_the_shifts": "The blank only adds HfO₂ to HfO₂, which should shift nothing, yet its vacuum step lies 0.26 ± 0.05 V from that of the stack with no layer, for an unknown cause. So the zero of these shifts is unsure by about that much, and those from the blank were mostly more negative than the measured ones.", "threshold_shift_of_all_cells_V": {"mean": -0.309, "standard_error": 0.072, "cells": 126, "mean_from_the_stack_with_no_layer": -0.04}, "r2SCAN": {"vacuum_step_hafnia_less_silica_eV": -0.816, "slab_gap_eV": 2.814, "highest_filled_state_shares": {"Si": 0.01, "O": 0.96, "Hf": 0.01, "Ti": 0.0, "Gd": 0.02}, "lowest_empty_state_shares": {"Si": 0.01, "O": 0.1, "Hf": 0.03, "Ti": 0.86, "Gd": 0.0}, "threshold_shift_V": -0.693, "largest_force_left_eV_per_angstrom": 0.131, "dopants": {"Gd": {"effective_coordination_number": 5.12, "oxygen_bond_angstrom": 2.283, "share_of_its_oxygens_on_Si": 0.72, "share_of_its_oxygens_on_Hf": 0.44}, "Ti": {"effective_coordination_number": 4.14, "oxygen_bond_angstrom": 1.852, "share_of_its_oxygens_on_Si": 0.5, "share_of_its_oxygens_on_Hf": 0.5}}, "Si_O_Si_bridges": 38, "oxygens_on_one_Si": 20, "O_O_bonds": 0}, "structure_from_the_learned_potentials": {"cell_angstrom": [10.5, 10.5, 29.0], "elements": "Si O O O O O O Si O Si O O Si O Si Si O O O O O O O Si O Si Si Si O Si O O Si O Si O O O Si Si O O O O O O Si Si O O O O O O Si Si O O O O O Si Si O O O O Si O Si O Si O Hf Hf O Hf Hf Hf O O Hf Hf O O Hf Hf O Hf O O O O O O O Hf O Hf Hf O O O Hf O O O O O O Hf O O Hf O O O Hf O O O Hf O O O Hf O Hf O O O O O O O Hf Hf O Hf Hf O O O O O Ti Gd O O O O O O O O O Gd Ti O Gd O Gd Ti O Ti O", "tags": "0001010101010001011001101010100111000001011010011110001100101100101111101222212122212212112121222111122122112211111112222221122111212121122121111111111111111111111111", "positions_angstrom": [[4.192, 7.309, 6.182], [10.113, 2.678, 6.858], [5.676, 0.878, 5.06], [8.724, 6.516, 11.813], [7.445, 2.252, 6.566], [4.597, 6.682, 12.268], [2.158, 2.069, 6.337], [5.002, 8.26, 11.983], [2.629, 6.923, 5.955], [2.714, 3.122, 12.292], [1.363, 6.406, 8.283], [2.427, 6.318, 10.708], [7.486, 5.762, 8.517], [6.693, 7.176, 8.404], [5.198, 10.013, 5.879], [8.326, 0.312, 9.677], [8.448, 8.192, 6.316], [7.557, 5.137, 9.975], [7.022, 4.762, 12.643], [10.499, 6.681, 5.915], [5.989, 3.708, 5.192], [5.023, 2.337, 9.968], [0.246, 7.647, 10.438], [3.377, 1.341, 7.132], [7.429, 1.237, 16.677], [1.363, 6.176, 6.655], [10.129, 0.006, 12.163], [5.959, 2.256, 5.942], [3.975, 9.19, 12.845], [1.162, 3.162, 7.018], [6.44, 9.789, 6.9], [6.363, 8.395, 12.903], [1.036, 6.33, 9.851], [9.616, 0.469, 10.661], [8.837, 1.728, 7.163], [5.156, 6.067, 5.823], [8.263, 9.516, 8.719], [6.666, 4.734, 7.563], [5.213, 7.354, 9.02], [8.577, 0.09, 16.395], [4.788, 8.552, 5.276], [9.584, 1.142, 13.159], [4.776, 5.926, 9.762], [4.737, 2.256, 7.043], [6.883, 0.409, 10.363], [1.644, 3.34, 8.574], [6.424, 5.077, 5.968], [5.682, 1.248, 11.06], [5.194, 0.179, 15.287], [10.029, 0.538, 15.897], [3.409, 1.958, 13.171], [8.926, 6.031, 7.833], [8.643, 1.626, 8.771], [3.774, 10.405, 6.548], [5.452, 4.298, 16.559], [8.148, 5.026, 11.476], [4.245, 7.67, 7.78], [7.83, 5.786, 5.468], [5.156, 8.38, 10.344], [1.404, 4.589, 6.332], [8.936, 3.601, 11.592], [10.006, 7.517, 11.877], [8.938, 6.659, 6.323], [8.978, 0.225, 6.551], [3.722, 4.342, 11.908], [2.813, 1.052, 8.63], [0.131, 5.087, 10.235], [3.553, 1.582, 9.958], [2.433, 2.389, 10.812], [3.862, 5.748, 11.108], [9.524, 9.014, 12.345], [8.029, 9.513, 7.108], [0.23, 8.337, 15.736], [9.511, 1.509, 23.513], [4.263, 9.342, 22.412], [0.764, 7.903, 23.936], [6.012, 1.507, 23.514], [4.226, 7.272, 17.109], [9.511, 6.758, 23.512], [4.841, 2.772, 16.667], [2.513, 8.226, 22.12], [7.761, 9.345, 22.415], [2.513, 6.755, 23.509], [4.531, 5.525, 15.972], [0.759, 5.463, 23.879], [0.762, 4.092, 22.41], [9.439, 5.571, 19.66], [7.757, 5.465, 23.885], [2.527, 0.05, 19.657], [0.851, 9.559, 20.388], [7.763, 2.657, 23.939], [8.586, 6.484, 17.741], [6.012, 2.978, 22.124], [2.414, 2.012, 19.615], [7.763, 7.906, 23.94], [4.262, 7.904, 23.938], [7.761, 4.095, 22.413], [3.304, 6.953, 18.788], [7.587, 8.082, 18.462], [5.895, 0.139, 19.781], [7.764, 9.675, 20.129], [2.512, 2.975, 22.118], [4.26, 2.654, 23.938], [1.375, 9.79, 16.295], [7.757, 0.216, 23.888], [9.5, 0.256, 21.928], [4.078, 0.769, 18.166], [5.82, 2.026, 19.448], [0.765, 2.654, 23.937], [2.508, 0.251, 21.927], [2.206, 5.689, 19.803], [7.785, 6.951, 20.095], [4.243, 9.619, 20.291], [4.101, 2.932, 18.766], [1.274, 0.026, 12.074], [4.333, 4.404, 20.305], [3.03, 8.691, 16.525], [0.763, 9.342, 22.411], [9.511, 8.23, 22.124], [6.007, 0.255, 21.928], [0.759, 0.213, 23.881], [4.262, 4.093, 22.411], [2.509, 5.501, 21.926], [1.156, 10.355, 18.171], [6.813, 4.457, 15.69], [6.012, 6.755, 23.512], [6.006, 5.504, 21.926], [6.165, 5.531, 19.845], [9.924, 1.71, 19.295], [0.634, 4.261, 20.28], [4.263, 0.212, 23.883], [9.133, 3.323, 15.016], [6.013, 8.228, 22.124], [1.303, 2.451, 16.698], [9.5, 5.505, 21.927], [0.808, 2.964, 18.491], [9.735, 10.384, 19.583], [9.512, 2.979, 22.124], [2.512, 1.506, 23.511], [8.913, 4.872, 16.307], [4.262, 5.462, 23.882], [0.224, 5.473, 15.67], [7.708, 4.382, 20.24], [7.835, 9.649, 15.245], [2.512, 4.278, 18.384], [10.248, 6.92, 14.776], [7.902, 2.689, 13.332], [0.446, 6.978, 13.075], [1.226, 3.398, 12.773], [6.178, 9.788, 17.936], [5.631, 4.501, 18.152], [8.879, 9.66, 17.762], [2.006, 0.247, 14.609], [6.191, 1.65, 12.498], [9.719, 4.223, 18.052], [8.442, 6.46, 14.88], [0.281, 3.046, 10.322], [2.843, 0.181, 13.024], [5.854, 7.126, 18.378], [0.527, 2.287, 14.756], [0.534, 6.73, 19.59], [6.351, 6.152, 14.183], [5.564, 0.858, 16.904], [4.171, 0.441, 11.012], [6.197, 9.305, 14.599], [5.7, 7.888, 15.536]]}, "structure_after_r2SCAN": {"cell_angstrom": [10.5, 10.5, 29.0], "elements": "Si O O O O O O Si O Si O O Si O Si Si O O O O O O O Si O Si Si Si O Si O O Si O Si O O O Si Si O O O O O O Si Si O O O O O O Si Si O O O O O Si Si O O O O Si O Si O Si O Hf Hf O Hf Hf Hf O O Hf Hf O O Hf Hf O Hf O O O O O O O Hf O Hf Hf O O O Hf O O O O O O Hf O O Hf O O O Hf O O O Hf O O O Hf O Hf O O O O O O O Hf Hf O Hf Hf O O O O O Ti Gd O O O O O O O O O Gd Ti O Gd O Gd Ti O Ti O", "tags": "0001010101010001011001101010100111000001011010011110001100101100101111101222212122212212112121222111122122112211111112222221122111212121122121111111111111111111111111", "positions_angstrom": [[4.192, 7.309, 6.182], [10.113, 2.678, 6.858], [5.676, 0.878, 5.06], [8.743, 6.5, 11.806], [7.445, 2.252, 6.566], [4.582, 6.658, 12.238], [2.158, 2.069, 6.337], [4.999, 8.229, 11.959], [2.629, 6.923, 5.955], [2.716, 3.14, 12.262], [1.363, 6.406, 8.283], [2.405, 6.204, 10.696], [7.486, 5.762, 8.517], [6.693, 7.176, 8.404], [5.198, 10.013, 5.879], [8.339, 0.308, 9.677], [8.448, 8.192, 6.316], [7.563, 5.127, 9.965], [7.016, 4.735, 12.586], [10.499, 6.681, 5.915], [5.989, 3.708, 5.192], [5.065, 2.297, 9.94], [0.275, 7.633, 10.429], [3.377, 1.341, 7.132], [7.504, 1.158, 16.555], [1.363, 6.176, 6.655], [10.145, -0.016, 12.135], [5.959, 2.256, 5.942], [3.954, 9.137, 12.798], [1.162, 3.162, 7.018], [6.44, 9.789, 6.9], [6.37, 8.355, 12.857], [1.016, 6.289, 9.84], [9.646, 0.427, 10.626], [8.837, 1.728, 7.163], [5.156, 6.067, 5.823], [8.263, 9.516, 8.719], [6.666, 4.734, 7.563], [5.213, 7.354, 9.02], [8.658, 0.007, 16.306], [4.788, 8.552, 5.276], [9.596, 1.12, 13.12], [4.773, 5.919, 9.739], [4.737, 2.256, 7.043], [6.916, 0.397, 10.404], [1.644, 3.34, 8.574], [6.424, 5.077, 5.968], [5.701, 1.236, 11.072], [5.268, 0.133, 15.186], [10.114, 0.459, 15.822], [3.279, 1.982, 13.236], [8.926, 6.031, 7.833], [8.643, 1.626, 8.771], [3.774, 10.405, 6.548], [5.496, 4.188, 16.441], [8.172, 5.009, 11.453], [4.245, 7.67, 7.78], [7.83, 5.786, 5.468], [5.15, 8.381, 10.326], [1.404, 4.589, 6.332], [8.941, 3.58, 11.608], [10.029, 7.497, 11.864], [8.938, 6.659, 6.323], [8.978, 0.225, 6.551], [3.792, 4.303, 11.898], [2.813, 1.052, 8.63], [0.054, 5.076, 10.18], [3.582, 1.57, 9.948], [2.483, 2.388, 10.796], [3.868, 5.706, 11.084], [9.547, 8.991, 12.336], [8.029, 9.513, 7.108], [0.2, 8.26, 15.754], [9.497, 1.427, 23.368], [4.249, 9.26, 22.267], [0.75, 7.821, 23.791], [5.998, 1.425, 23.368], [4.272, 7.15, 17.008], [9.497, 6.676, 23.367], [4.856, 2.683, 16.55], [2.499, 8.143, 21.974], [7.747, 9.263, 22.27], [2.498, 6.673, 23.364], [4.607, 5.431, 15.82], [0.744, 5.38, 23.733], [0.748, 4.01, 22.265], [9.452, 5.482, 19.547], [7.743, 5.383, 23.74], [2.529, -0.02, 19.562], [0.84, 9.487, 20.263], [7.749, 2.575, 23.794], [8.594, 6.378, 17.654], [5.998, 2.896, 21.979], [2.441, 1.936, 19.493], [7.749, 7.824, 23.794], [4.247, 7.821, 23.793], [7.746, 4.013, 22.268], [3.419, 6.786, 18.711], [7.624, 7.998, 18.368], [5.885, 0.052, 19.663], [7.749, 9.583, 20.02], [2.498, 2.893, 21.973], [4.246, 2.572, 23.792], [1.411, 9.675, 16.239], [7.743, 0.134, 23.743], [9.486, 0.174, 21.783], [4.11, 0.674, 18.074], [5.861, 1.92, 19.244], [0.75, 2.572, 23.792], [2.493, 0.169, 21.782], [2.226, 5.583, 19.672], [7.807, 6.867, 19.986], [4.232, 9.528, 20.161], [4.101, 2.848, 18.631], [1.288, 0.026, 12.036], [4.343, 4.281, 20.17], [3.036, 8.537, 16.468], [0.748, 9.26, 22.266], [9.496, 8.148, 21.979], [5.993, 0.172, 21.782], [0.744, 0.13, 23.735], [4.248, 4.011, 22.266], [2.494, 5.419, 21.781], [1.197, 10.287, 18.076], [6.872, 4.296, 15.581], [5.998, 6.673, 23.367], [5.992, 5.422, 21.781], [6.166, 5.464, 19.717], [9.947, 1.623, 19.172], [0.653, 4.165, 20.157], [4.248, 0.13, 23.738], [9.26, 3.247, 15.008], [5.999, 8.146, 21.979], [1.423, 2.336, 16.64], [9.485, 5.423, 21.782], [0.833, 2.87, 18.395], [9.719, 10.322, 19.513], [9.497, 2.897, 21.979], [2.498, 1.424, 23.365], [8.971, 4.786, 16.242], [4.247, 5.379, 23.737], [0.282, 5.416, 15.643], [7.696, 4.313, 20.101], [7.944, 9.542, 15.159], [2.528, 4.188, 18.252], [10.277, 6.855, 14.74], [7.897, 2.684, 13.388], [0.494, 6.956, 13.041], [1.204, 3.47, 12.634], [6.224, 9.718, 17.827], [5.636, 4.442, 18.027], [8.908, 9.586, 17.684], [2.067, 0.11, 14.576], [6.154, 1.629, 12.526], [9.756, 4.126, 17.963], [8.478, 6.351, 14.828], [0.281, 3.012, 10.356], [2.866, 0.147, 12.987], [5.9, 7.068, 18.26], [0.662, 2.224, 14.675], [0.563, 6.61, 19.415], [6.346, 6.092, 14.144], [5.632, 0.794, 16.84], [4.179, 0.439, 11.031], [6.272, 9.25, 14.563], [5.741, 7.844, 15.527]]}, "run_times": ["melt and quench of 2 cells with the learned potential PET-MAD, 64 runs (166 atoms): 3,699 to 5,642 s each on 4 vCPUs (AMD EPYC).", "r²SCAN relaxation in VASP, 128 runs (166 atoms): 1,316 to 18,866 s each on 16 vCPUs (AMD EPYC, Intel Xeon).", "HSE06 single point in VASP, 4 runs (166 atoms): 1,279 to 2,992 s each on 16 vCPUs (AMD EPYC, Intel Xeon)."]}